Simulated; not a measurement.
{"material": "amorphous Al₆₈Sr₃₂ oxide", "family": "silicate glasses and oxynitrides", "design": {"base": "Al", "second": "Sr", "second_percent": 32, "third": null, "third_percent": 0, "fourth": null, "fourth_percent": 0, "nitrogen": 0}, "nominal_atomic_percent": {"Al": 29.06, "O": 57.26, "Sr": 13.68}, "method": "One cell of this glass, which learned potentials quenched from the melt and DFT then relaxed. One cell's values scatter about the glass's. Springs kept the hot anions from pairing. So fast a quench leaves more disorder than a real glass has, and the composition may really crystallise or unmix. VASP then calculated the cells in r²SCAN+rVV10 at one k-point, without spin. A cell counts as relaxed if no force is over 0.15 eV/Å. A learned potential proposes how the ions follow a strain or a field, and directions in which it slides are pinned. That can leave one cell's modulus a fifth too high. The moduli are Voigt's averages, an upper bound. Neighbours are counted within 1.32 times the cation's usual distance to its three nearest anions, and their means are over the cations. The mean bond length averages each kind of bond's median. The formation energy is from the elements' crystals and molecules, whose runs had their own cutoff and k-meshes, with no correction. The electrons' responses are plain r²SCAN's. The spectrum is of independent electrons on a finer mesh, with the empty bands raised by HSE06's shift. Tauc's line is fitted where α is 30,000 to 200,000 per cm, and no gap is given where it ends well below the cells' lowest transitions. The index is at 633 nm, from ε∞ in a finite field, with that spectrum's dispersion.", "check_against_measurements": {"summary": "Against measurements on dense films and bulk glasses of oxides and oxynitrides, this method's mean error, and its root-mean-square error in a change, were: density 1% low and 5% (45 cases); Young's modulus 18% low and 21% (29 cases); index 1% high and 3% (34 cases); dielectric constant κ 3% low and 37% (76 cases); Tauc gap 13% low and 23% (31 cases, and 1 with no value). Over amorphous materials of all sorts, they were 1% high and 2% for 50 bond lengths, and 1% high and 13% for 53 coordination numbers. No formation energy or thermal conductivity was compared.", "properties": {"density": {"bar": "met", "least_change_taken_as_resolved": "12%"}, "Young's modulus": {"bar": "missed, with an error in a change of 21% (23% among films), against a bar of 11% and 64% for predicting no change", "least_change_taken_as_resolved": "26%"}, "refractive index": {"bar": "missed, with an error in a change of 4.1% among films, against a bar of 3.5% and 19% for predicting no change", "least_change_taken_as_resolved": "7%"}, "dielectric constant κ": {"bar": "missed, with an error in a change of 37% (45% among films), against a bar of 15% and 90% for predicting no change", "least_change_taken_as_resolved": "57%"}, "Tauc gap": {"bar": "missed, with an error in a change of 23%, against a bar of 9% and 39% for predicting no change", "least_change_taken_as_resolved": "26%"}, "mean bond length": {"bar": "missed, with an error in a change of 2.7% among films, against a bar of 2% and 22% for predicting no change", "least_change_taken_as_resolved": "4%"}, "mean coordination number": {"bar": "missed, with an error in a change of 13% (15% among films), against a bar of 10% and 69% for predicting no change", "least_change_taken_as_resolved": "17%"}}}, "atoms_in_the_cell": {"Al": 28, "O": 56, "Sr": 14}, "density_g_per_cm3": 3.547, "youngs_modulus_gpa": 96.952, "mean_coordination": 5.119, "mean_bond_length_angstrom": 2.166, "formation_energy_ev_per_atom": -3.262, "bulk_modulus_gpa": 77.867, "shear_modulus_gpa": 37.506, "failures": [], "structure_from_the_learned_potential": {"cubic_cell_side_angstrom": 11.05, "positions_angstrom": {"Al": [[8.229, 10.374, 8.724], [1.09, 1.728, 4.926], [1.169, 2.917, 7.446], [6.275, 7.892, 0.663], [7.303, 7.442, 8.812], [9.241, 1.403, 4.145], [0.525, 4.836, 1.319], [4.247, 8.038, 9.385], [6.256, 10.96, 4.799], [7.24, 5.669, 6.356], [9.176, 8.321, 10.873], [10.508, 10.691, 6.566], [10.095, 1.572, 9.298], [4.317, 1.915, 10.17], [2.511, 5.993, 7.839], [9.636, 2.095, 1.343], [3.316, 10.663, 3.686], [4.099, 10.106, 0.678], [8.629, 3.151, 7.494], [4.123, 5.349, 4.972], [1.115, 2.602, 10.498], [6.085, 1.128, 7.811], [9.351, 4.783, 2.957], [1.99, 4.394, 3.899], [10.12, 4.137, 5.372], [5.924, 5.532, 2.608], [0.275, 7.406, 1.595], [8.019, 8.796, 6.056]], "O": [[4.477, 1.56, 8.45], [6.941, 0.367, 9.116], [9.041, 3.192, 4.252], [6.662, 6.082, 7.974], [10.194, 6.064, 1.752], [8.798, 7.076, 9.667], [3.362, 9.036, 10.565], [4.993, 6.431, 3.805], [3.467, 6.432, 9.299], [2.001, 0.826, 3.754], [8.895, 9.919, 10.238], [10.502, 3.261, 6.945], [2.965, 10.205, 2.006], [3.57, 3.742, 4.437], [1.949, 1.803, 6.414], [3.189, 9.274, 4.713], [5.436, 9.221, 1.372], [5.576, 6.361, 1.082], [10.546, 0.921, 5.291], [2.349, 6.051, 4.305], [4.88, 0.452, 3.79], [7.674, 8.932, 7.806], [0.274, 8.429, 2.995], [10.882, 8.432, 0.229], [9.902, 0.925, 2.611], [0.997, 6.863, 7.749], [10.104, 5.591, 4.374], [10.729, 1.537, 11.047], [7.962, 8.187, 1.093], [9.073, 3.006, 9.182], [0.725, 1.985, 8.887], [5.872, 4.837, 5.648], [5.429, 3.907, 2.21], [1.851, 3.994, 2.192], [0.928, 10.005, 7.117], [7.033, 2.514, 7.218], [3.847, 8.795, 7.899], [7.624, 0.892, 4.389], [9.583, 0.337, 8.039], [7.792, 7.133, 5.66], [5.108, 3.48, 10.226], [2.731, 2.278, 10.928], [4.757, 0.63, 0.25], [7.988, 2.088, 0.931], [7.681, 5.345, 2.795], [5.69, 0.127, 6.44], [6.878, 9.338, 4.828], [10.175, 3.678, 1.816], [0.702, 4.28, 10.695], [0.692, 3.456, 4.676], [9.616, 9.382, 5.796], [2.044, 4.293, 8.012], [8.67, 4.684, 6.62], [6.003, 7.977, 9.92], [1.637, 6.413, 1.189], [3.713, 6.014, 6.57]], "Sr": [[7.119, 4.083, 0.21], [4.899, 4.14, 7.868], [3.682, 2.27, 2.305], [1.3, 8.777, 9.144], [10.493, 5.344, 8.848], [0.561, 10.547, 1.882], [3.264, 7.663, 2.637], [4.967, 8.084, 5.922], [3.235, 10.931, 6.984], [0.949, 7.897, 5.398], [6.426, 2.986, 4.292], [3.442, 4.974, 0.202], [8.739, 7.667, 3.419], [7.117, 11.021, 0.642]]}}, "structure_relaxed_by_dft": {"cubic_cell_side_angstrom": 11.045, "positions_angstrom": {"Al": [[8.221, 10.37, 8.717], [1.09, 1.729, 4.929], [1.176, 2.911, 7.458], [6.275, 7.896, 0.671], [7.291, 7.443, 8.81], [9.235, 1.401, 4.148], [0.523, 4.835, 1.31], [4.242, 8.034, 9.386], [6.255, 10.941, 4.787], [7.233, 5.657, 6.358], [9.173, 8.331, 10.879], [10.506, 10.684, 6.56], [10.085, 1.559, 9.3], [4.311, 1.919, 10.15], [2.508, 5.982, 7.847], [9.626, 2.095, 1.343], [3.315, 10.669, 3.685], [4.092, 10.103, 0.676], [8.624, 3.137, 7.487], [4.111, 5.355, 4.963], [1.107, 2.61, 10.492], [6.075, 1.122, 7.797], [9.349, 4.778, 2.961], [1.991, 4.382, 3.888], [10.113, 4.135, 5.374], [5.928, 5.53, 2.604], [0.29, 7.403, 1.598], [8.016, 8.789, 6.055]], "O": [[4.47, 1.564, 8.43], [6.93, 0.369, 9.107], [9.036, 3.191, 4.248], [6.65, 6.078, 7.976], [10.201, 6.064, 1.765], [8.782, 7.084, 9.675], [3.354, 9.017, 10.573], [4.997, 6.43, 3.8], [3.473, 6.427, 9.296], [2.0, 0.831, 3.753], [8.89, 9.926, 10.235], [10.508, 3.27, 6.949], [2.966, 10.215, 2.007], [3.571, 3.733, 4.436], [1.945, 1.797, 6.417], [3.2, 9.276, 4.714], [5.429, 9.223, 1.376], [5.568, 6.366, 1.083], [10.544, 0.919, 5.288], [2.365, 6.04, 4.283], [4.883, 0.457, 3.784], [7.663, 8.927, 7.805], [0.304, 8.424, 3.001], [10.877, 8.436, 0.243], [9.889, 0.922, 2.608], [0.991, 6.847, 7.75], [10.102, 5.59, 4.379], [10.718, 1.538, 0.001], [7.959, 8.203, 1.106], [9.059, 2.988, 9.175], [0.72, 1.976, 8.888], [5.858, 4.84, 5.647], [5.427, 3.906, 2.205], [1.846, 3.983, 2.18], [0.934, 9.991, 7.107], [7.022, 2.506, 7.199], [3.835, 8.788, 7.899], [7.621, 0.883, 4.391], [9.578, 0.33, 8.03], [7.806, 7.12, 5.68], [5.116, 3.476, 10.214], [2.734, 2.298, 10.909], [4.743, 0.629, 0.234], [7.972, 2.096, 0.941], [7.683, 5.352, 2.787], [5.686, 0.116, 6.428], [6.876, 9.317, 4.82], [10.172, 3.677, 1.814], [0.682, 4.287, 10.675], [0.691, 3.452, 4.67], [9.612, 9.378, 5.795], [2.079, 4.273, 8.022], [8.659, 4.668, 6.613], [5.998, 7.982, 9.922], [1.648, 6.407, 1.187], [3.696, 6.023, 6.562]], "Sr": [[7.124, 4.088, 0.193], [4.881, 4.135, 7.858], [3.681, 2.262, 2.28], [1.293, 8.77, 9.142], [10.446, 5.36, 8.831], [0.564, 10.54, 1.884], [3.28, 7.67, 2.625], [4.97, 8.082, 5.928], [3.23, 10.921, 6.975], [0.981, 7.895, 5.4], [6.39, 2.966, 4.306], [3.452, 4.974, 0.198], [8.768, 7.656, 3.438], [7.1, 11.027, 0.63]]}}, "run_times": ["melt and quench on the learned potential PET-MAD-S 1.6 (with VASP's single points, to correct its pressure), 6 runs (98 to 103 atoms): 6,741 to 10,944 s each on 4 vCPUs (AMD EPYC).", "r²SCAN+rVV10 relaxation in VASP, 6 runs (98 to 103 atoms): 309 to 832 s each on 16 vCPUs (AMD EPYC, Intel Xeon).", "r²SCAN response to a field in VASP, 4 runs (103 atoms): 737 to 1,138 s each on 16 vCPUs (AMD EPYC, Intel Xeon).", "r²SCAN+rVV10 force constants in VASP, 4 runs (103 atoms): 472 to 678 s each on 16 vCPUs (AMD EPYC, Intel Xeon).", "r²SCAN+rVV10 elastic constants in VASP, 6 runs (98 to 103 atoms): 952 to 1,231 s each on 16 vCPUs (AMD EPYC, Intel Xeon).", "HSE06 levels in VASP, 4 runs (103 atoms): 147 to 329 s each on 16 vCPUs (AMD EPYC, Intel Xeon).", "r²SCAN optical spectrum in VASP, 4 runs (103 atoms): 667 to 944 s each on 16 vCPUs (AMD EPYC, Intel Xeon)."]}